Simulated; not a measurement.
{"formula": "CuBSe2", "space_group": "I-42d", "property": "core-level shift in X-ray photoemission", "of": {"line": "Cu 2p", "reference": "copper, in space group 225"}, "method": {"name": "r²SCAN without spin–orbit coupling, with a core electron taken out of one atom in a supercell of 64 atoms, and the valence electrons relaxed (ΔSCF). Our own script subtracts the reference crystal's result", "program": "VASP 6.6.1, with our DFT code and pydefect 0.10.1 for a charged supercell's images", "known_error": "In our tests on 31 lines of mostly covalent crystals with a gap and no oxygen or halogen, it missed the measured shifts by 0.3 eV on average, usually too high, and by about 0.9 in diamond, AlN and ZnS, while in ionic oxides most shifts were about 1 eV too high."}, "notes": ["The hole leaves the supercell charged. The screening part includes a correction of +0.23 eV for its periodic images, with the electrons' permittivity of 8.7 to 8.9 that our DFT code gives in r²SCAN.", "Counted from the valence band's top, as the known error's measurements of such crystals are too, a shift tells as much of that top as of the atom's charge. Counted from the Fermi level, as most spectra are, the line would lie higher by up to that top's real distance from the conduction band. The top is r²SCAN's, whose error differs between kinds of state, so a small shift between two crystals with unlike tops may be the functional's.", "A positive shift is a higher binding energy than the reference's. The initial-state part is from the level's depth in the ground state, and the screening part is positive where the hole is screened less well than in the reference. Satellites, vibrations and surfaces are left out.", "The level's depth is from the crystal's own cell, and the screening part from two runs of the supercell with the same settings, with the hole and without. There the hole's atom is a species of its own, and the others may have softer PAW files.", "The reference was calculated at its measured structure.", "The remaining notes are on the crystal's structure and ground state.", "r²SCAN puts Cu's and Ag's filled d levels too high, so such a compound's gap is typically 0.6 to 1.1 eV too narrow, and can close."], "structure": {"cell": {"a": 5.287, "c": 9.67}, "sites": [["Cu", "4a", 0, 0, 0], ["B", "4b", 0, 0, 0.5], ["Se", "8d", 0.2963, 0.25, 0.125]], "relaxed_in": "r²SCAN", "starting_structure": "a calculated one from the Materials Project"}, "values": {"binding_energy_from_the_valence_band_top_eV": 932.71, "binding_energy_shift_eV": 0.01, "initial_state_part_eV": -1.07, "screening_part_eV": 1.07, "counted_from": "the valence band's top", "reference_counted_from": "the Fermi level"}, "ground_state": {"method": "r²SCAN", "program": "our DFT code", "energy_above_hull_meV_per_atom": 42, "magnetic_order": "none"}, "run_times": {"this_property": ["Our DFT code, r²SCAN DFPT permittivity and Born charges with their ground state (8 atoms, 128 k-points, 128-point k-mesh for the density and further k-points of its own for the field's response): 36 s on 4 vCPUs (AMD EPYC).", "pydefect, image-charge correction: 2 s on 4 vCPUs (AMD EPYC).", "Its runs, timed or not, include those on its reference."]}}